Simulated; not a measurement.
{"formula": "Y3SbO7", "space_group": "Cmcm", "property": "pair of antisites", "of": {"defect": "Sb and Y on each other's sites", "charge": 0}, "method": {"name": "r²SCAN supercell, relaxed in a fixed cell", "program": "dft", "known_error": "It wasn't checked against measurement; in our tests larger cells changed it by up to 0.52 eV, and may change it by more where the two atoms aren't neighbours or leave their sites."}, "notes": ["Two nearby atoms of unlike elements, from among Sb and Y, were exchanged in a supercell of 88 atoms that repeats every 10.5 Å, and all atoms were relaxed in the fixed cell.", "Only the neutral defect was calculated, though in a crystal with a gap a charged one may cost less.", "An element's sites are numbered in the order in which the structure lists them.", "The values leave out spin–orbit coupling.", "The remaining notes are on the crystal's structure and ground state.", "The gap in r²SCAN is typically 20 to 30% too narrow, by our tests."], "caution": "The crystal's structure or ground state is in some doubt; see the notes after the results.", "values": {"energy_to_exchange_two_nearby_atoms_eV": 2.27}, "structure": {"cell": {"a": 7.422, "b": 10.495, "c": 7.462}, "sites": [["Y", "4a", 0, 0, 0], ["Y", "8g", 0.2343, 0.2656, 0.25], ["Sb", "4b", 0, 0.5, 0], ["O", "4c", 0, 0.1376, 0.25], ["O", "4c", 0, 0.4322, 0.25], ["O", "4c", 0, 0.8703, 0.25], ["O", "16h", 0.1959, 0.3755, 0.5299]], "relaxed_in": "r²SCAN", "starting_structure": "a calculated one from the Materials Project"}, "ground_state": {"method": "r²SCAN", "program": "dft", "energy_above_hull_meV_per_atom": 0, "magnetic_order": "none"}, "notes_on_the_results": {"notes": ["The cheapest pair is Sb–Y2 (3.89 Å), whose exchange takes 2.27 eV.", "The mean distance to the atoms that were nearest to each site goes from 1.98 to 2.19 Å with Y on Sb's site (6 O) and from 2.30 to 2.04 Å with Sb on Y2's site (6 O, which end at 1.93 to 2.23 Å). The distances that shorten by 0.4 Å or more, to under 3.6 Å, are 2 O–O from 3.39 to 2.95 Å, 1 O–O from 3.57 to 2.97 Å and 1 O–O from 4.18 to 3.56 Å.", "The crystal's gap in r²SCAN is 3.84 eV, and the swap leaves 2.0 empty states in it, about 3.4 eV above the valence band.", "One Y lies 6.3 Å away, about as far as the supercell reaches, yet its bond to one O, which is 5.5 Å from the defect, goes from 2.62 to 2.74 Å. So the distortion may be that of the defect and its copies together, and a lone one's may differ. A learned potential (PET-OMat) gave DFT its first guesses, and found no other low minimum by pushing the atoms around this pair, leaving aside any in which it goes back. Also relaxed: Sb–Y2 (3.54 Å), 0.08 eV higher. A further pair was relaxed only with that potential, which puts Sb–Y1 (3.71 Å) higher, though it can misrank them.", "The remaining notes are on the crystal's structure and ground state.", "Learned potentials relaxed some other structures of this formula and put them higher, and DFT didn't calculate them, so one may still be lower."]}, "run_times": {"this_property": ["The learned potential PET-OMat, relaxations of a supercell with an antisite pair (88 atoms, 3 defect positions): 69 s on 16 vCPUs (Intel Xeon).", "r²SCAN relaxation in a fixed cell, 3 runs (88 atoms, 9 k-points): from 41 s (5 steps) to 58 s (6 steps) on 16 vCPUs (AMD EPYC), summing to 2.4 min.", "r²SCAN single point, 6 runs (88 atoms): from 38 s (9 k-points, spin-polarised) to 51 s (16 k-points) on 16 vCPUs (AMD EPYC), summing to 4.4 min.", "r²SCAN single point, 2 runs (22 atoms): 10 s (36 k-points) and 13 s (64 k-points) on 4 vCPUs (AMD EPYC).", "Together these used 2.2 vCPU-hours.", "Its runs, timed or not, include those on the perfect crystal."]}}